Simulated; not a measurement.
{"film": "amorphous Ga–Zn oxide (Ga:Zn = 1:5)", "defect": "one added H", "method": "Plane-wave PAW DFT in VASP 6.6.1, with the potentials In_d, Ga_d_GW, Zn, O and H, at 450 eV, in a periodic amorphous cell of about 72 metal atoms, made self-consistent at the one k-point (¼, ¼, ¼). Each run begins with a rough one in PBEsol, which in a charged cell gives a BRMIX warning, as it starts from neutral atoms. Every run is a single point at a structure that r²SCAN relaxed in our DFT code, in a cell that a learned potential had quenched. A defect's structure is a minimum from a search about one site. It needn't be the lowest there, nor its charge the stable one. The cell has one defect for about 100 O, and a uniform background cancels any charge. Its O are matched to the perfect film's by the least movement, which also names any vacant site, and a distance from the defect is from the nearest of that site and its H. r²SCAN and LAK are meta-GGAs, and HSE06 is a screened hybrid. A shift is a core electron's binding energy, as XPS sees it, less its element's mean in the perfect cell. An initial-state shift has no hole, and is that of the depth of r²SCAN's 1s level, for the metals too. A shift with the hole comes from the cost in total energy of taking an electron from one atom's O 1s, In 3d, Ga 2p or Zn 2p shell and out of the cell, while the valence electrons relax, without spin, and the atoms and the other core electrons are held. That cost less the 1s level's depth is set against its mean over eight O, or two atoms of that metal, drawn at random from the perfect cell, and the difference is added to the initial-state shift. A defect's cell is aligned with the perfect one on the levels of the half of the atoms that lie furthest from the defect. The atoms described are any hydroxyl's O, the nearest metal to any H on metal and, where electrons are trapped, the nearby metal or pair of metals whose spheres gain most s electrons in r²SCAN. Beside an H, those must also match the metals that hold the electrons in our DFT code. If that leaves no O or no metal, the most changed one is added, which is that within 4 Å whose 1s level the defect moves most, up or down. In, Ga and Zn count as bonded to O within 2.65, 2.35 and 2.5 Å, and to H within 2.45, 2.2 and 2.25, and H to O within 1.3.", "film's_making": "The film is modelled by 7 cubic, periodic and stoichiometric cells of 150 atoms, with no surface and no hydrogen of their own. A learned potential cooled each from a melt, at 30 K/ps from 1,900 to 700 K, at no pressure. Most compositions were cooled more slowly, but those like this one then tend to crystallise. 1 more of this film's cells was dropped for beginning to crystallise. r²SCAN relaxed the cells to zero pressure, though a cube keeps a shear stress of about 1 GPa, and aged them: it put a vacancy (neutral, and +2) or a proton at each O, or a hydride beside each metal atom, relaxed, undid that and relaxed again, and kept any form that was over 0.04 eV lower with no O–O or metal–metal bond. A wider search can still find lower ones. A sputtered or ALD film isn't made so, and its structure may differ.", "known_errors": "An initial-state shift can have the wrong sign beside a defect: in our first 450 or so defects, r²SCAN's hole added 0.4 to 1.0 eV at a hydroxyl, and took 0.3 to 1.0 eV from a metal with trapped electrons, 0.2 ± 0.1 from a hydride's metal and 0.1 ± 0.2 from an O beside a vacancy. Beside a charged defect that was alone, with no free carriers, the shifts would be roughly 0.2 eV higher for each positive charge and lower for each negative one, which can be 100% of them, and that isn't added. The few drawn atoms leave the zero of the shifts with a hole unsure by about 0.04 eV, or 8% of a shift of 0.5 eV. In five defects' cells, a cutoff of 600 eV or four k-points moved r²SCAN's shifts by at most 0.01 eV, or 2% of their mean size. Between gases, such shifts were within about 5% of those of PySCF with all electrons, though each metal had only two or three gases. No larger cell was tried, and no second code has repeated a film.", "lab_check": "Against hydroxyls' measured O 1s shifts in eight crystalline hydroxides and oxyhydroxides, r²SCAN's were 14% (0.16 eV) off on average, mostly too small, which passes our bar of 25%. LAK's and HSE06's were 12% off. In amorphous InGaZnO₄, ZnGa₂O₄ and ZnAl₂O₄, seven separations of O 1s from a metal's line, less the same in that metal's own oxide, were 92% (0.23 eV) off in r²SCAN, which misses that bar, though the sources themselves scatter by 0.1 to 0.3 eV. The shifts of metal–metal bonds in GaSe and InSe had the right sign and were 33% too small, but are too few for a test. No shift at a vacancy or a hydride was checked.", "series": "XPS shifts: added H atoms in amorphous Ga–Zn oxide (Ga:Zn = 1:5)", "cell": {"name": "cell 7, site 147", "atoms_with_no_defect": "Ga12 Zn60 O78", "side_Å": 12.29, "film's_density_g/cm³": 5.27}, "charge": "−1", "hydrogen_is": "H on metal", "atoms_within_4_Å_of_the_defect_or_described_below,_by_their_numbers_in_this_cell,_xyz_in_Å": "H 150: 0.00 0.00 0.00; Zn 46: 0.80 -0.37 1.35; Zn 55: -0.43 1.28 -0.89; O 130: -2.05 0.45 -1.50; O 79: -1.02 -0.41 2.48; O 128: 0.53 -2.34 1.28; O 101: 1.07 1.33 -2.15; Zn 53: -2.23 -1.35 -0.93; O 147: 2.74 -0.48 -0.07; Zn 34: 0.65 -0.53 -2.74; O 106: -0.46 -2.08 -1.94; O 94: -0.82 2.98 -0.07; Zn 38: 0.59 -3.06 -0.50; Zn 61: 2.77 1.15 -1.08; O 93: 2.02 0.48 2.56; Zn 62: -1.22 -2.32 2.16; Zn 39: -2.66 0.47 2.11; O 95: -2.51 -2.58 0.59; Zn 70: -1.20 2.88 1.89; Zn 18: 1.07 3.65 0.33", "about_this_form": ["This form came from a search for H on metal, which usually isn't the lowest at this charge: in r²SCAN a hydroxyl beside a metal–metal bond is often lower.", "The film doesn't go back once this defect is undone, so its changes include a lasting rearrangement."], "atoms": [{"line": "O 1s of atom 147", "is": "the most changed O within 4 Å", "neighbours_(and_how_many_O_each_metal_has)": "Zn at 1.91 Å (4 O), Zn at 1.92 Å (4 O), Zn at 1.92 Å (4 O), Zn at 2.41 Å (4 O)", "from_the_defect_Å": 2.79, "in_the_perfect_film": "Zn at 1.96 Å (4 O), Zn at 2.00 Å (4 O), Zn at 2.02 Å (4 O), Zn at 2.03 Å (4 O)", "moved_from_there_Å": 0.23, "initial-state_shift_in_r²SCAN_eV": -0.55, "of_which_the_change_from_the_perfect_film_eV": -0.77, "shift_with_the_hole_eV": {"r²SCAN": -0.58, "LAK": -0.59, "HSE06": -0.61}}, {"line": "Zn 2p of atom 46", "is": "the nearest metal to an H on metal", "neighbours": "O at 1.92, 2.00, 2.14 and 2.41 Å; H at 1.61 Å; nearest metal Zn at 2.92 Å", "from_the_defect_Å": 1.61, "in_the_perfect_film": "O at 1.97, 1.97, 2.02 and 2.02 Å; nearest metal Zn at 3.02 Å", "moved_from_there_Å": 0.34, "initial-state_shift_in_r²SCAN_eV": 0.06, "of_which_the_change_from_the_perfect_film_eV": 0.14, "shift_with_the_hole_eV": {"r²SCAN": -0.21, "LAK": -0.26, "HSE06": -0.25}}], "other_atoms_within_4_Å": {"columns": "the atom (and its neighbours), its distance from the defect in Å, its initial-state shift in r²SCAN, and the change in that from the perfect film, in eV", "rows": ["Zn 55 (3 O and 1 H, was 4 O) 1.62 0.28 0.45", "O 130 (GaZn2) 2.57 -0.31 0.06", "O 79 (Zn4) 2.71 -0.14 -0.06", "O 128 (Zn4) 2.72 -0.19 -0.10", "O 101 (Zn4) 2.75 -0.03 -0.30", "Zn 53 (4 O, was 5 O) 2.77 0.31 0.12", "Zn 34 (4 O) 2.87 -0.06 -0.12", "O 106 (GaZn3) 2.89 0.67 0.27", "O 94 (Zn4) 3.09 0.43 0.05", "Zn 38 (4 O) 3.16 -0.18 0.02", "Zn 61 (4 O) 3.19 -0.43 -0.18", "O 93 (Zn4) 3.30 -0.30 -0.43", "Zn 62 (4 O) 3.40 -0.22 -0.19", "Zn 39 (4 O) 3.43 0.25 -0.20", "O 95 (GaZn3) 3.64 0.54 0.01", "Zn 70 (4 O) 3.64 0.43 0.13", "Zn 18 (4 O) 3.82 0.07 0.09"]}, "initial-state_shifts_in_r²SCAN_of_the_cell's_78_O": {"mean_change_from_the_perfect_film_of_the_9_within_4_Å_eV": -0.14, "greatest_eV": {"here": 0.95, "at_the_same_sites_in_the_perfect_film": 0.79}, "number_over_+0.8_eV": {"here": 1, "at_the_same_sites_in_the_perfect_film": 0}}, "rough_addition_to_the_shifts_beside_the_defect_if_it_were_alone,_with_no_background_or_free_carriers,_as_a_point_charge_in_the_film's_calculated_static_permittivity_eV": -0.24, "mean_seconds_for_one_hole_on_16_vCPUs,_with_the_last_two_starting_from_r²SCAN's_orbitals": {"the start in PBEsol": 194, "r²SCAN": 212, "LAK": 244, "HSE06": 2127}, "run_times": ["r²SCAN ground state, with core levels and field gradients, in VASP, 2 runs (150 to 151 atoms): 408 to 501 s each on 16 vCPUs (AMD EPYC, Intel Xeon).", "single points with a core hole in r²SCAN, then LAK, then HSE06, in VASP, 2 runs (151 atoms): 2,119 to 3,440 s each on 16 vCPUs (AMD EPYC, Intel Xeon).", "LAK ground state, with core levels and field gradients, in VASP (151 atoms): 480 s on 16 vCPUs (AMD EPYC).", "HSE06 ground state, with core levels and field gradients, in VASP (151 atoms): 2,564 s on 16 vCPUs (AMD EPYC)."]}